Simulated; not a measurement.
{"formula": "IrTa(PO4)3", "space_group": "P1", "property": "relaxed structure and formation energy", "method": {"name": "r²SCAN", "program": "Our DFT code, and our DFT code for spin–orbit coupling, in r²SCAN's locally collinear form", "known_error": "On oxides and halides in our tests, it missed measured formation enthalpies by 0.07 eV per atom and volumes by 1% on average. Its competing phases and elements may have used one too. Put on one zero, their energies agreed within 0.13 meV per atom in nine of ten, but about one magnetic run in fifty ended in another state."}, "notes": ["A learned potential took the relaxation's first steps, and DFT finished it. No distortion of lower symmetry was looked for, except any that an order of spins or orbitals brings, so the crystal may be unstable against one.", "The values with spin–orbit coupling rest on a further run, with no atom moved and the spins started along c. All the others leave it out. In our tests on six compounds, our DFT code and VASP differed by 0.01 eV per atom on average in the coupling's effect on the formation energy.", "The hull is built from a list of measured and predicted phases of these elements, in the same method. Most of those were relaxed by a learned potential and then loosely by DFT, which in a few left the potential's cell as it was.", "In our tests the cohesive energies of 22 transition metals missed by 0.4 eV per atom on average, and a compound carries its elements' errors in proportion.", "A label such as Ir1 counts that element's sites, in the structure's order.", "The formation energy is relative to fcc Ir, bcc Ta, black P (measured enthalpies usually start from red P or else from white P, which lies higher) and O₂ molecules.", "Its two gaps alone don't show whether spin–orbit coupling has inverted the bands.", "The magnetic orders were compared without spin–orbit coupling, which is strong on Ir, and can change which is lowest.", "r²SCAN can choose the wrong magnetic order, or give one to a crystal that really has none."], "caution": "Some of these results are doubtful; see the notes after them.", "structure": {"cell": {"a": 8.419, "b": 8.425, "c": 8.858, "alpha": 61.61, "beta": 61.73, "gamma": 60.17}, "sites": [["Ir", "1a", 0, 0, 0], ["Ir", "1a", 0.496, 0.4962, 0.5128], ["Ta", "1a", 0.2155, 0.2123, 0.3587], ["Ta", "1a", 0.7098, 0.7076, 0.8758], ["P", "1a", 0.1148, 0.8123, 0.6957], ["P", "1a", 0.3146, 0.6114, 0.1933], ["P", "1a", 0.3784, 0.1136, 0.6955], ["P", "1a", 0.6116, 0.8832, 0.1934], ["P", "1a", 0.8145, 0.3767, 0.6947], ["P", "1a", 0.885, 0.3138, 0.1916], ["O", "1a", 0.0863, 0.2434, 0.2083], ["O", "1a", 0.1386, 0.8337, 0.8458], ["O", "1a", 0.155, 0.9752, 0.5192], ["O", "1a", 0.17, 0.8149, 0.1572], ["O", "1a", 0.1846, 0.1389, 0.8445], ["O", "1a", 0.2465, 0.4615, 0.212], ["O", "1a", 0.2479, 0.6146, 0.6799], ["O", "1a", 0.337, 0.5561, 0.3752], ["O", "1a", 0.3541, 0.1523, 0.5185], ["O", "1a", 0.4574, 0.2517, 0.6752], ["O", "1a", 0.4646, 0.0841, 0.2086], ["O", "1a", 0.5078, 0.5925, 0.0406], ["O", "1a", 0.5293, 0.9082, 0.7413], ["O", "1a", 0.5465, 0.7397, 0.3736], ["O", "1a", 0.5964, 0.8617, 0.0383], ["O", "1a", 0.616, 0.4565, 0.6755], ["O", "1a", 0.739, 0.3387, 0.3697], ["O", "1a", 0.8163, 0.8578, 0.1611], ["O", "1a", 0.8218, 0.5305, 0.7383], ["O", "1a", 0.8282, 0.1852, 0.8471], ["O", "1a", 0.8618, 0.1698, 0.1525], ["O", "1a", 0.8666, 0.5053, 0.0353], ["O", "1a", 0.9076, 0.8252, 0.7396], ["O", "1a", 0.9777, 0.3502, 0.5193]], "relaxed_in": "r²SCAN", "before_relaxation": {"source": "a guess, made by putting other elements into another crystal's structure, and relaxing or resizing it with learned potentials", "space_group": "R3c", "cell": {"a": 8.665, "c": 21.949}, "sites": [["Ir", "6a", 0, 0, 0], ["Ta", "6a", 0, 0, 0.217], ["P", "18b", 0.0061, 0.2867, 0.1066], ["O", "18b", 0.0299, 0.2003, 0.7657], ["O", "18b", 0.0345, 0.2058, 0.0494], ["O", "18b", 0.1647, 0.4707, 0.8296], ["O", "18b", 0.1676, 0.4706, 0.1129]]}}, "values": {"formation_energy_eV_per_atom": -2.224, "energy_above_hull_meV_per_atom": 6, "cohesive_energy_eV_per_atom": 5.71, "band_gap_eV": 0.37, "gap_is_direct": false, "least_direct_gap_eV": 0.39, "density_g_per_cm3": 4.8, "volume_Å3_per_atom": 13.41, "magnetic_order": "ferromagnetic", "kind_of_order_is_decided_in_this_method": false, "net_moment_μB_per_formula_unit": 1.0, "formation_energy_with_spin_orbit_eV_per_atom": -2.237, "band_gap_with_spin_orbit_eV": 0.53, "dimensions_of_bonding": 3, "is_polar": true, "nearest_neighbours_Å": {"P–O": 1.5, "Ta–O": 1.94, "Ir–O": 1.95}, "neighbours": {"Ir1 and Ir2": "6 O at 1.95 to 2.01 Å [IrO₆ octahedron, angles 85 to 96°]", "Ta1 and Ta2": "6 O at 1.94 to 1.99 Å [TaO₆ octahedron, angles 86 to 96°]", "P1, P2, P3, P4, P5 and P6": "4 O at 1.50 to 1.55 Å", "O1, O3, O6, O9, O11, O12, O13, O15, O19, O22, O23 and O24": "1 P at 1.53 to 1.55 Å and 1 Ta at 1.94 to 1.99 Å (P–O–Ta 143 to 157°)", "O2, O4, O5, O7, O8, O10, O14, O16, O17, O18, O20 and O21": "1 P at 1.50 to 1.54 Å and 1 Ir at 1.95 to 2.01 Å (P–O–Ir 137 to 151°)"}, "lowest_mixture_of_other_formulas": [{"formula": "IrP2O7", "space_group": "P-1", "share_of_atoms": 0.588, "formation_energy_eV_per_atom": -1.822, "structure_is_by_analogy": true}, {"formula": "TaO(PO4)", "space_group": "Pnma", "share_of_atoms": 0.412, "formation_energy_eV_per_atom": -2.812, "structure_is_from": "the Materials Project"}], "energy_above_that_mixture_meV_per_atom": 6}, "notes_on_the_results": {"notes": ["The crystal's structure is within 0.1 Å of space group R3.", "The crystal's relaxation began in space group R3c with 34 atoms in the primitive cell, and didn't keep that symmetry.", "Through its 6 O, each Ir shares corners with 6 P. Through its 6 O, each Ta shares corners with 6 P. Through its 4 O, each P shares corners with 2 Ir and 2 Ta.", "Another structure of this formula, one built by analogy with a form of TiTaP₃O₁₂, in space group Cc, lies 4 meV per atom above the crystal, which counts as a tie, and its volume is about 3% larger.", "The magnetic order is undecided, since the lowest states are too close to rank with confidence.", "The gap depends on the order: in r²SCAN and on the same k-points, another state, with opposed spins and no net moment, has a gap that is 0.08 eV wider.", "The band gap is indirect, from the zone-boundary point k = (0, 0, 0.5) to a point near k = (−0.2, 0.3, 0.33). Both edges of the gap belong to the minority spin. The least direct gap within one spin lies at a point near k = (−0.19, 0.12, 0.26). Here k is in the reciprocal axes of the conventional cell.", "Without a U, the gap in r²SCAN of a compound with moments on an open d shell can be several times too narrow.", "Spin–orbit coupling takes its largest spin moment from 0.47 to 0.08 μB.", "The two runs' gaps are 0.53 eV with the coupling and 0.39 eV without it. The gap with the coupling is given as it stands, so its difference from the ground state's own gap includes the change of PAW data. With the coupling, single spins ended up to 96° from their starting order and axis, so its changes include that.", "With spin–orbit coupling, Ir's spin density can point many ways within each atom, and r²SCAN has no unique form for that. The run with it takes the locally collinear form, which follows the spin's direction at each point. The gap and Ir's spin can depend strongly on that choice, and on the code. The projected form, which is our DFT code's default and takes only the spin along one axis, tends to give narrower gaps, and the multicollinear form wider ones. None is known to be the most accurate. We haven't tested this form's energies or densities of states against another code."]}, "run_times": {"relaxation_and_ground_state": ["The learned potential PET-MAD, first guess at the structure, which DFT may not use (34 atoms): 10 s on 4 vCPUs (Intel Xeon).", "Our DFT code, r²SCAN single point, 2 runs (34 atoms): 22 s (4×4×4 k-mesh, light settings) and 34 s (3×3×3 k-mesh, spin-polarised) on 4 vCPUs (AMD EPYC).", "Our DFT code, r²SCAN single point, 15 runs (spin-polarised): from 15 s (34 atoms, 50 k-points, light settings) to 4.9 min (68 atoms, 64 k-points) on 16 vCPUs, summing to 28 min.", "Our DFT code, r²SCAN relaxation, 5 runs (spin-polarised): from 51 s (34 atoms, 108 k-points, 7 steps) to 7.7 min (68 atoms, 24 k-points, 15 steps) on 16 vCPUs (AMD EPYC), summing to 16 min.", "Our DFT code, r²SCAN single point (34 atoms, 4×4×4 k-mesh, spin-polarised, light settings): 43 s on 16 vCPUs (AMD EPYC).", "Our DFT code, r²SCAN single point with band energies, 3 runs (34 atoms, 108 k-points, spin-polarised): from 1.8 min (bands at 15 k-points) to 4.1 min (bands at 197 k-points) on 16 vCPUs (AMD EPYC), summing to 7.8 min.", "Our DFT code, r²SCAN single point with band energies (34 atoms, 3×3×3 k-mesh, bands at 19 k-points, spin-polarised): 49 s on 16 vCPUs (Intel Xeon).", "Our DFT code, r²SCAN+SOC single point with band energies (34 atoms, 3×3×3 k-mesh, bands at 19 k-points, with a search for the band edges over many further k-points): 13 min on 16 vCPUs (Intel Xeon).", "Together these used 18 vCPU-hours."]}}